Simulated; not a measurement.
{"formula": "CsH", "space_group": "Cmcm", "property": "phonon spectrum", "method": {"name": "harmonic phonons by finite displacements in r²SCAN+rVV10", "program": "Our DFT code for the forces and phonopy 4.13 for the interpolation, with our own scripts for the force constants and sums", "known_error": "In our tests of r²SCAN, 11 of 136 crystals with a measured structure had an imaginary mode, and in 7 crystals whose lowest mode was at 20i to 73i cm⁻¹, VASP's lay within 9 cm⁻¹ of it."}, "notes": ["The LO–TO splitting is from Born charges and ε∞ found by perturbation theory in our DFT code with r²SCAN.", "The optical frequencies at Γ are without the shift of the longitudinal modes.", "The zone's boundary is listed only where a wave doubles the cell.", "A negative frequency is an imaginary one.", "Wavevectors q are in the reciprocal axes of the conventional cell. After ≡ comes the shortest equivalent one.", "The remaining notes are on the crystal's structure and ground state.", "The gap in r²SCAN+rVV10 is typically 20 to 30% too narrow, by our tests."], "caution": "Some of these results are doubtful; see the notes after them.", "structure": {"cell": {"a": 3.911, "b": 11.507, "c": 5.014}, "sites": [["Cs", "4c", 0, 0.1208, 0.25], ["H", "4c", 0, 0.3891, 0.25]], "relaxed_in": "r²SCAN+rVV10", "starting_structure": "a calculated one from the Materials Cloud three-dimensional crystals database, as copied in the data set Massive Atomic Diversity"}, "values": {"has_imaginary_modes": null, "highest_frequency_cm-1": 748, "optical_frequencies_at_gamma_cm-1": [30, 69, 78, 397, 399, 433, 449, 530, 535], "highest_longitudinal_frequency_at_gamma_cm-1": 748, "frequencies_at_zone_boundary_cm-1": {"q = (1, 0, 0) ≡ (0, 1, 0)": [-9, 25, 34, 62, 63, 66, 369, 383, 466, 524, 647, 658], "q = (1, 0, 1/2) ≡ (0, 1, 1/2)": [33, 33, 34, 34, 84, 84, 437, 437, 491, 491, 748, 748], "q = (0, 0, 1/2)": [33, 33, 50, 50, 73, 73, 454, 454, 486, 486, 696, 696], "q = (1/2, 1/2, 1/2)": [36, 36, 68, 68, 74, 74, 459, 459, 504, 504, 547, 547], "q = (1/2, 1/2, 0)": [37, 39, 61, 64, 70, 78, 451, 530, 541, 585, 592, 688]}, "dispersion_cm-1": {"(ζ, 0, 0)": {"ζ = 0": [0, 0, 0, 30, 69, 78, 397, 433, 449, 530, 535, 699], "ζ = 1/4*": [13, 29, 54, 55, 68, 73, 431, 491, 506, 532, 563, 701], "ζ = 1/2": [35, 39, 64, 65, 70, 78, 465, 529, 530, 575, 592, 695], "ζ = 3/4*": [40, 46, 58, 59, 62, 64, 470, 501, 501, 559, 595, 661], "ζ = 1": [-9, 25, 34, 62, 63, 66, 369, 383, 466, 524, 647, 658]}, "(0, ζ, 0)": {"ζ = 0": [0, 0, 0, 30, 69, 78, 397, 399, 449, 530, 535, 722], "ζ = 1/4": [-3, 12, 19, 29, 68, 77, 392, 397, 452, 529, 548, 714], "ζ = 1/2": [-6, 23, 27, 36, 67, 76, 382, 392, 458, 527, 579, 702], "ζ = 3/4*": [-8, 25, 31, 51, 64, 72, 373, 386, 464, 525, 617, 681], "ζ = 1": [-9, 25, 34, 62, 63, 66, 369, 383, 466, 524, 647, 658]}, "(0, 0, ζ)": {"ζ = 0": [0, 0, 0, 30, 69, 78, 397, 399, 433, 530, 535, 748], "ζ = 1/8*": [13, 14, 21, 31, 71, 77, 406, 408, 433, 532, 556, 745], "ζ = 1/4": [24, 28, 33, 39, 74, 74, 427, 428, 442, 522, 609, 735], "ζ = 3/8*": [30, 34, 41, 50, 71, 75, 446, 447, 462, 507, 660, 720], "ζ = 1/2": [33, 33, 50, 50, 73, 73, 454, 454, 486, 486, 696, 696]}}, "density_of_states": {"bin_width_cm-1": 40, "percent_of_modes": [16, 33, 1, 0, 0, 0, 0, 0, 0, 1, 4, 13, 9, 7, 5, 3, 4, 4, 1], "percent_imaginary": "<0.1"}, "mean_frequency_cm-1": null, "zero_point_energy_meV_per_atom": null, "vibrational_entropy_J_per_K_mol_atoms": null, "isochoric_heat_capacity_J_per_K_mol_atoms": null}, "ground_state": {"method": "r²SCAN+rVV10", "program": "our DFT code", "energy_above_hull_meV_per_atom": 16, "magnetic_order": "none"}, "notes_on_the_results": {"notes": ["The force constants are from frozen waves at 21 distinct wavevectors, on a superlattice that is at least 15 Å across. One more wave was calculated, where the interpolation was imaginary. One further wave was calculated apart, and the interpolation doesn't use it.", "It isn't settled whether any mode is imaginary. The lowest calculated mode is 9i cm⁻¹ at the zone-boundary point q = (1, 0, 0) ≡ (0, 1, 0). That mode's stiffness is within the calculation's noise of zero. It has 99% of its kinetic energy on Cs, and moves the atoms mostly along a. H moves furthest.", "The sums over the modes don't count as values, since they need every mode to be real, which is in doubt. With every imaginary mode taken as a real one of the same size, the sums over the zone give a mean frequency of 294 cm⁻¹, a zero-point energy of 54.6 meV per atom, and at 298 K an entropy of 34.1 and a heat capacity of 19.8 J/(K·mol of atoms). The lowest gap in the spectrum runs from 84 to 369 cm⁻¹.", "The dispersion's lines are in the reciprocal axes of the conventional cell, and run from Γ up to the wave that doubles the primitive cell. A point with * is interpolated, which is least sure for the lowest branches, and can make a real mode imaginary. At ζ = 0 the longitudinal modes have their shift for that direction. Here the interpolation may well make the lowest modes too soft.", "The remaining notes are on the crystal's structure and ground state.", "The crystal lies 16 meV per atom above another structure of this formula, one from the Materials Project in space group Pm-3m.", "Another structure of this formula, a measured one (COD 9008622) in space group Fm-3m, lies 9 meV per atom below the crystal."]}, "run_times": {"this_property": ["Our DFT code, r²SCAN+rVV10 single point, 9 runs (4 atoms): from 8 s to 14 s (both of those: 384 k-points) on 4 vCPUs (AMD EPYC), summing to 1.8 min.", "Our DFT code, r²SCAN+rVV10 single point, 70 runs: from 5 s (8 atoms, 192 k-points) to 23 s (32 atoms, 36 k-points) on 16 vCPUs (AMD EPYC), summing to 14 min.", "Our DFT code, r²SCAN DFPT permittivity and Born charges with their ground state (4 atoms, 144 k-points, further k-points of its own for the field's response): 11 s on 4 vCPUs (AMD EPYC).", "phonopy, phonon spectrum and thermal properties from given force constants (4 atoms): 2 s on 4 vCPUs (AMD EPYC).", "phonopy, phonon density of states from given force constants (4 atoms): 2 s on 4 vCPUs (AMD EPYC).", "phonopy, phonon dispersion from given force constants (4 atoms): 1 s on 4 vCPUs (AMD EPYC).", "Together these used 3.9 vCPU-hours."]}}